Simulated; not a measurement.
{"formula": "ZnV2O6", "space_group": "C2/m", "property": "point defect", "of": {"defect": "V on Zn's site"}, "method": {"name": "r²SCAN supercell at one k-point, searched from several starting structures in PBEsol, corrected for its size, and set against HSE06's band edges", "program": "VASP 6.6.1, with our DFT code for the band edges and the permittivity, and pydefect 0.10.1 for the correction", "known_error": "This sort of defect wasn't checked systematically, but donors' levels deeper than 0.1 eV were 0.4 eV from measured ones on average, and anion vacancies' 0.6 eV; formation energies were 0.5 eV off for Schottky and Frenkel pairs, nearly all in halides, and a like calculation of neutral oxygen vacancies was 0.8 eV off."}, "notes": ["Charges from +3 to −1 were calculated, in a supercell of 72 atoms whose images lie 9.6 Å apart. There, at one mean-value k-point, away from Γ, VASP relaxed 24 defect structures with PBEsol, and then, with r²SCAN, the best at each charge that the defect held. A relaxation stops, often at its first step in the second functional, once it is predicted to gain under 4 meV more in the first or 8 meV in the second, and that gain is counted. One that runs out of steps may have up to 50 meV left. The size correction (after Kumagai and Oba) uses a static permittivity of 10 to 27 by axis.", "Where V has a partly filled d or f shell, its levels are less sure, since r²SCAN misplaces such a shell.", "Only the nearest neighbours are listed, so longer bonds may be left out. In such a compound of V, HSE06's gap may be too wide as well as too narrow, and the levels' depths err with it. The edges' error also passes into the formation energies of charged states, and of those with a shallow or localised carrier.", "The remaining notes are on the crystal's structure and ground state.", "A measured crystal that otherwise matches it is reported with a distortion to a lower symmetry, which the calculated one lacks.", "In our tests on thirteen oxides of pentavalent V, the gap in r²SCAN was from 13% narrower than the measured one to 30% wider, and more often wider."], "caution": "Some of these results are doubtful; see the notes after them.", "structure": {"cell": {"a": 9.265, "b": 3.477, "c": 6.633, "beta": 110.34}, "sites": [["Zn", "2a", 0, 0, 0], ["V", "4i", 0.1958, 0, 0.6607], ["O", "4i", 0.0379, 0, 0.7276], ["O", "4i", 0.3059, 0, 0.4325], ["O", "4i", 0.3458, 0, 0.8888]], "relaxed_in": "r²SCAN", "starting_structure": "a measured one from the Crystallography Open Database"}, "values": {"host_band_gap_eV": 3.82, "stable_charges": [3, 2, 1, 0], "transition_levels": [{"charges": "+3/+2", "above_valence_band_eV": 1.67, "below_conduction_band_eV": 2.15}, {"charges": "+2/+1", "above_valence_band_eV": 1.97, "below_conduction_band_eV": 1.84}, {"charges": "+1/0", "above_valence_band_eV": 2.87, "below_conduction_band_eV": 0.95}], "formation_energy_with_fermi_level_at_valence_band_top_eV": {"+3": -5.68, "+2": -4.01, "+1": -2.04, "0": 0.83}, "formation_energy_with_fermi_level_in_mid_gap_eV": -0.2, "growth_for_these_energies": {"favours_the_defect": "most", "chemical_potentials_from_elements_at_0_K_eV": {"V": -5.22, "Zn": -2.31}, "in_equilibrium_with": ["solid Zn₂V₂O₇ from the Materials Project", "solid V₆O₁₃ from the Materials Project"]}, "opposite_growth": {"chemical_potentials_from_elements_at_0_K_eV": {"V": -5.91, "Zn": -2.58}, "in_equilibrium_with": ["O₂ gas at 1000 K and 1 bar", "solid Zn₂V₂O₇ from the Materials Project"], "adds_to_formation_energy_eV": 0.41}, "unpaired_electrons": {"+3": 0, "+2": 1, "+1": 2, "0": 3}, "capture_of_a_carrier": {"charge_before": 1, "captures": "hole", "zero_phonon_line_eV": 1.97, "relaxation_energy_eV": 0.45, "mean_phonon_energy_meV": 102, "huang_rhys_factor": 4.4, "classical_barrier_to_nonradiative_capture_eV": 1.31, "emission_peak_if_radiative_eV": 1.53, "emission_width_at_300_K_eV": 0.51}}, "ground_state": {"method": "r²SCAN", "program": "our DFT code", "energy_above_hull_meV_per_atom": 4, "magnetic_order": "none"}, "notes_on_the_results": {"notes": ["Aligned by the mean electrostatic potential, HSE06's valence-band top lies 0.71 eV below r²SCAN's, and its conduction-band bottom 0.53 eV above r²SCAN's, whose gap is 2.58 eV with the supercell's settings. Unless it is said below, a deep level stays put while those edges move, so its depth changes by that edge's shift.", "At a charge of +3, it has 5 O at 1.63 to 2.02 Å, where Zn had 6 O at 1.96 to 2.21 Å (of which 1 O is now 2.55 Å away), and lies 0.4 Å off the site. At a charge of +2, with one unpaired electron and 67% of the atoms' spin on one V, it has 6 O at 1.86 to 1.97 Å, where Zn had 6 O at 1.96 to 2.21 Å. At a charge of +1, with two unpaired electrons and 58% of the atoms' spin on one V, it has 6 O at 1.90 to 2.02 Å, where Zn had 6 O at 1.96 to 2.21 Å. At a charge of 0, with three unpaired electrons and 48% of the atoms' spin on one V, it has 6 O at 1.95 to 2.04 Å, where Zn had 6 O at 1.96 to 2.21 Å.", "These energies put the crystal 4 meV per atom above its competing phases of other formulas, which is within the functional's error, so it is taken as level with them, which narrows the chemical potentials' range or fixes them.", "At a charge of +1 the defect can capture a hole from the valence-band top, which frees 1.97 eV. The atoms then move, by 0.8 amu^½ Å in mass-weighted distance, and give 0.45 eV to phonons, so the emission peaks at 1.53 eV. Of that relaxation, 0.26 eV is the correction for the cell's size, mostly for the ions' polarisation beyond it. The motion and its forces are only those within the cell. By the forces that set off that motion, the phonons' mean energy is 102 meV, and so the Huang–Rhys factor is 4.4. That makes the band 0.50 eV wide at half its height in the cold, and 0.51 eV at 300 K. The two states' parabolas cross 1.3 eV up, which is the classical barrier to capture without light. Any error in HSE06's gap passes into these energies. Stiff modes rule the phonons' mean energy, so the Huang–Rhys factor is a lower bound. This isn't the light of a transition within V's own d or f shells, which wasn't calculated. In our tests in GaN, this method's emission peaks were 0.15 to 0.9 eV too low.", "These numbers aren't settled, and are only for information. With the Fermi level at the valence-band top, the formation energy came out at 5.78 eV at a charge of −1.", "O₂ is taken as no richer than at 1000 K and 1 bar, and all else is at 0 K. With the Fermi level less than 2.04 eV above the valence-band top its energy is below zero, so it would form until it had pushed the Fermi level back.", "The remaining notes are on the crystal's structure and ground state.", "The crystal's relaxation began in space group C2 with 9 atoms in the primitive cell, and ended within 0.03 Å of the higher symmetry of space group C2/m."]}, "run_times": {"this_property": ["Our DFT code, r²SCAN single point (9 atoms, 108 k-points): 6 s on 4 vCPUs (AMD EPYC).", "Our DFT code, HSE06 single point with band energies (9 atoms, 108 k-points, bands at 5 k-points): 45 s on 16 vCPUs (AMD EPYC).", "Our DFT code, r²SCAN single point with band energies (9 atoms, 240 k-points, bands at 4 k-points): 20 s on 4 vCPUs (Intel Xeon).", "Our DFT code, r²SCAN DFPT Γ-point phonons, permittivity and Born charges with their ground state (9 atoms, 144 k-points, further k-points of its own for the field's response): 17 s on 16 vCPUs (AMD EPYC).", "pydefect, finite-size charge corrections, 26 runs: 2 to 3 s each on 4 vCPUs, summing to 61 s.", "Its runs, timed or not, include those on the perfect crystal, and any on an element, but not those behind its hull of competing phases."]}}